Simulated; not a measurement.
{"formula": "As2Se2S", "space_group": "C2/m", "property": "point defect", "of": {"defect": "S vacancy"}, "method": {"name": "r²SCAN+rVV10 supercell at one k-point, searched from several starting structures in PBEsol, corrected for its size, and set against HSE06's band edges", "program": "VASP 6.6.1, with our DFT code for the band edges and the permittivity, and pydefect 0.10.1 for the correction", "known_error": "Seven anion vacancies' levels were 0.6 eV from measured ones on average; formation energies were 0.5 eV off for Schottky and Frenkel pairs, nearly all in halides, and a like calculation of neutral oxygen vacancies was 0.8 eV off."}, "notes": ["Charges from +2 to 0 were calculated, in a supercell of 50 atoms whose images lie 9.5 Å apart. There, at one mean-value k-point, away from Γ, VASP relaxed seven defect structures with PBEsol, and then, with r²SCAN+rVV10, the best at each charge that the defect held. A relaxation stops, often at its first step in the second functional, once it is predicted to gain under 4 meV more in the first or 8 meV in the second, and that gain is counted. One that runs out of steps may have up to 50 meV left. The size correction (after Kumagai and Oba) uses a static permittivity of 11 to 180 by axis."], "caution": "Some of these results are doubtful; see the notes after them.", "values": {"host_band_gap_eV": 1.11, "stable_charges": [2, 0], "further_charges_may_be_stable": true, "transition_levels": [{"charges": "+2/0", "above_valence_band_eV": 0.38, "below_conduction_band_eV": 0.73}], "formation_energy_with_fermi_level_at_valence_band_top_eV": {"+2": -0.1, "+1": 0.45, "0": 0.66}, "formation_energy_with_fermi_level_in_mid_gap_eV": 0.66, "growth_for_these_energies": {"favours_the_defect": "most", "chemical_potentials_from_elements_at_0_K_eV": {"S": -0.28}, "in_equilibrium_with": ["the phases into which the crystal would decompose, in its place", "solid As₂Se₃ from the Materials Project", "solid As₂SeS₂ from our own calculations", "solid As₄S₄ from the Materials Project"]}, "opposite_growth": {"chemical_potentials_from_elements_at_0_K_eV": {"S": -0.08}, "in_equilibrium_with": ["the phases into which the crystal would decompose, in its place", "elemental Se", "solid As₂Se₃ from the Materials Project", "solid As₂SeS₂ from our own calculations"], "adds_to_formation_energy_eV": 0.2}, "capture_of_a_carrier": {"charge_before": 2, "captures": "electron", "zero_phonon_line_eV": 0.56, "relaxation_energy_eV": 0.36, "mean_phonon_energy_meV": 18, "huang_rhys_factor": 20.1, "classical_barrier_to_nonradiative_capture_eV": 0.03, "emission_peak_if_radiative_eV": null, "emission_width_at_300_K_eV": null}}, "structure": {"cell": {"a": 13.73, "b": 3.672, "c": 9.455, "beta": 95.85}, "sites": [["As", "4i", 0.1076, 0, 0.4223], ["As", "4i", 0.2938, 0, 0.8689], ["Se", "4i", 0.2672, 0, 0.3302], ["Se", "4i", 0.4758, 0, 0.7204], ["S", "4i", 0.1431, 0, 0.9568]], "relaxed_in": "r²SCAN+rVV10", "starting_structure": "a calculated one, made by putting other elements into a structure from the Materials Project or the Crystallography Open Database and relaxing it with the learned potential PET-OMat"}, "ground_state": {"method": "r²SCAN+rVV10", "program": "our DFT code", "energy_above_hull_meV_per_atom": 36, "magnetic_order": "none"}, "notes_on_the_results": {"notes": ["From another starting structure this defect rearranged the whole cell, so a lower form exists, its energies are upper limits, and its levels may be wrong.", "Aligned by the mean electrostatic potential, HSE06's valence-band top lies 0.15 eV below r²SCAN+rVV10's, and its conduction-band bottom 0.18 eV above r²SCAN+rVV10's, whose gap is 0.77 eV with the supercell's settings. Unless it is said below, a deep level stays put while those edges move, so its depth changes by that edge's shift.", "The level (+2/0) takes more than one electron at once (negative U), and there the charge +1 lies 0.17 eV higher.", "At a charge of +2, its 3 nearest As (at first 2.31 to 2.56 Å away) move about 0.1 Å outwards. At a charge of 0, its 3 nearest As (at first 2.31 to 2.56 Å away) move by up to 0.4 Å inwards.", "These energies put the crystal 36 meV per atom above its competing phases of other formulas, so it is taken as level with them, which narrows the chemical potentials' range or fixes them.", "At a charge of +2 the defect can capture an electron from the conduction-band bottom, which frees 0.56 eV. The atoms then move, by 4.0 amu^½ Å in mass-weighted distance, and give 0.36 eV to phonons, so the emission peaks at 0.19 eV. Of that relaxation, 0.03 eV is the correction for the cell's size, mostly for the ions' polarisation beyond it. The motion and its forces are only those within the cell. By the forces that set off that motion, the phonons' mean energy is 18 meV, and so the Huang–Rhys factor is 20. That makes the band 0.19 eV wide at half its height in the cold, and 0.33 eV at 300 K. The two states' parabolas cross 0.03 eV up, which is the classical barrier to capture without light. Any error in HSE06's gap passes into these energies. This capture is at the level (+2/+1), 0.55 eV above the valence-band top and 0.56 eV below the conduction-band bottom. That isn't among the levels above, since the state at a charge of +1 misses being stable by 0.17 eV where it comes nearest. In that state, with one unpaired electron and 54% of the atoms' spin on one As and one Se, its 3 nearest As (at first 2.31 to 2.56 Å away) move by up to 0.1 Å outwards and 0.2 Å inwards. Stiff modes rule the phonons' mean energy, so the Huang–Rhys factor is a lower bound. By these energies so much of what the capture frees goes to phonons that it would hardly give light, so its peak and width are only for information. In our tests in GaN, this method's emission peaks were 0.15 to 0.9 eV too low.", "No run was made at a negative charge, since the search stops where PBEsol shows no level of the defect's own for more electrons, so such a state isn't ruled out.", "With the Fermi level at the conduction-band bottom, Se on S's site and a distant vacancy of Se together cost 1.3 eV less, so there this vacancy may turn into such a pair.", "With the Fermi level less than 0.05 eV above the valence-band top its energy is below zero, so it would form until it had pushed the Fermi level back.", "The remark that a lower form exists rests on a run at a charge of −2, beyond the charges that were calculated here. So a further charge may be stable, but that doesn't show a lower form at any of these.", "The remaining notes are on the crystal's structure and ground state.", "Another structure of this formula, one from our own calculations in space group P1, whose strongest bonds, judged by their lengths, form layers, lies 34 meV per atom below the crystal.", "At its size, the gap in r²SCAN+rVV10 is typically 20 to 40% too narrow, by our tests, and can be under half the real one."]}, "run_times": {"this_property": ["Our DFT code, r²SCAN single point, 2 runs (10 atoms): 9 s (40 k-points) and 16 s (160 k-points) on 4 vCPUs (AMD EPYC).", "Our DFT code, r²SCAN single point with band energies (10 atoms, 108 k-points, bands at 159 k-points): 14 s on 16 vCPUs (AMD EPYC).", "Our DFT code, r²SCAN single point with band energies, 4 runs (10 atoms): from 14 s (108 k-points, bands at 20 k-points) to 19 s (96 k-points, bands at 4 k-points) on 4 vCPUs (AMD EPYC), summing to 66 s.", "Our DFT code, HSE06 single point with band energies (10 atoms, 81 k-points, bands at 10 k-points): 3.9 min on 16 vCPUs (AMD EPYC).", "Our DFT code, r²SCAN DFPT Γ-point phonons, permittivity and Born charges with their ground state (10 atoms, 108 k-points, 525-point k-mesh for the density and further k-points of its own for the field's response): 4.3 min on 16 vCPUs (AMD EPYC).", "Our DFT code, r²SCAN DFPT Γ-point phonons with their ground state (10 atoms, 432 k-points): 2.0 min on 16 vCPUs (AMD EPYC).", "pydefect, finite-size charge corrections, 8 runs: 2 to 3 s each on 4 vCPUs, summing to 21 s.", "Its runs, timed or not, include those on the perfect crystal, and any on an element, but not those behind its hull of competing phases."]}}